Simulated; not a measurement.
{"formula": "Nb3S5", "space_group": "P1", "property": "Bader charges", "method": {"name": "r²SCAN, with Bader's analysis of the density", "program": "our DFT code", "known_error": "In our tests on over 100 crystals, our DFT code's and VASP's mean charges of an element differed by 0.01 e in the median, and by about 0.3 e at most, in perchlorates, where our DFT code's match a calculation with all the electrons."}, "notes": ["Sites are numbered by element in the order of the structure's list, and are given only where an element's atoms differ by 0.05 e or more.", "A Bader charge is not an oxidation state: in a salt it's usually smaller, and in an alloy it also counts how the atoms share the space.", "Our own script averages the atoms' charges, and gives any maximum of the density on a bond between two like atoms of a non-metal or metalloid to those atoms.", "Electrons between the atoms, as in an electride, count as an atom's unless the density has a maximum there."], "caution": "The crystal's structure or ground state is in some doubt; see the notes after the results.", "structure": {"cell": {"a": 7.903, "b": 8.895, "c": 9.233, "alpha": 93.97, "beta": 94.82, "gamma": 113.5}, "sites": [["Nb", "1a", 0, 0, 0], ["Nb", "1a", 0.0322, 0.8972, 0.5028], ["Nb", "1a", 0.1424, 0.3089, 0.6033], ["Nb", "1a", 0.234, 0.7053, 0.7025], ["Nb", "1a", 0.3404, 0.1043, 0.8012], ["Nb", "1a", 0.4364, 0.5033, 0.895], ["Nb", "1a", 0.5451, 0.9084, 0.002], ["Nb", "1a", 0.5922, 0.3946, 0.5972], ["Nb", "1a", 0.6395, 0.3035, 0.1061], ["Nb", "1a", 0.7407, 0.7069, 0.2005], ["Nb", "1a", 0.84, 0.1035, 0.2998], ["Nb", "1a", 0.9358, 0.5041, 0.4033], ["S", "1a", 0.0061, 0.0543, 0.733], ["S", "1a", 0.0451, 0.9532, 0.2487], ["S", "1a", 0.1079, 0.4531, 0.8308], ["S", "1a", 0.1325, 0.3571, 0.3421], ["S", "1a", 0.2093, 0.8547, 0.9333], ["S", "1a", 0.2298, 0.7527, 0.443], ["S", "1a", 0.3051, 0.2537, 0.0304], ["S", "1a", 0.3254, 0.1427, 0.5353], ["S", "1a", 0.4135, 0.657, 0.1258], ["S", "1a", 0.431, 0.567, 0.6347], ["S", "1a", 0.5103, 0.0508, 0.2306], ["S", "1a", 0.5321, 0.9546, 0.7403], ["S", "1a", 0.6034, 0.453, 0.3316], ["S", "1a", 0.6414, 0.3543, 0.8482], ["S", "1a", 0.7054, 0.8526, 0.4263], ["S", "1a", 0.7324, 0.7477, 0.9322], ["S", "1a", 0.806, 0.2518, 0.5299], ["S", "1a", 0.8384, 0.1701, 0.0402], ["S", "1a", 0.8998, 0.6494, 0.6337], ["S", "1a", 0.934, 0.5557, 0.1444]], "relaxed_in": "r²SCAN", "starting_structure": "a calculated one from the Materials Project"}, "values": {"mean_charges_e": {"Nb": 1.61, "S": -0.97}, "charges_of_unlike_sites_e": {"Nb1": 1.81, "Nb2": 1.57, "Nb3": 1.54, "Nb4": 1.6, "Nb5": 1.53, "Nb6": 1.54, "Nb7": 1.57, "Nb8": 1.79, "Nb9": 1.58, "Nb10": 1.58, "Nb11": 1.57, "Nb12": 1.62, "S1": -1.0, "S2": -1.03, "S3": -0.89, "S4": -0.91, "S5": -1.0, "S6": -0.86, "S7": -0.99, "S8": -1.03, "S9": -0.87, "S10": -1.02, "S11": -0.89, "S12": -0.91, "S13": -1.0, "S14": -1.04, "S15": -0.88, "S16": -1.05, "S17": -1.0, "S18": -1.03, "S19": -1.02, "S20": -0.9}, "mean_basin_volumes_Å3": {"Nb": 13.0, "S": 21.6}}, "ground_state": {"method": "r²SCAN", "program": "our DFT code", "energy_above_hull_meV_per_atom": 0, "magnetic_order": "none"}, "notes_on_the_results": {"notes": ["The remaining notes are on the crystal's structure and ground state.", "The ground state's bands, in r²SCAN, touch or overlap only slightly, and that functional can close a real gap."]}, "run_times": {"this_property": ["Our DFT code, r²SCAN single point with Bader charges (32 atoms, 180 k-points): 94 s on 16 vCPUs (AMD EPYC)."]}}